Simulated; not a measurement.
{"material": "amorphous Ti₇₀B₃₀", "nominal_atomic_percent": {"B": 30.0, "Ti": 70.0}, "how_its_cells_were_made": "The learned potential PET-MAD-S 1.6 cooled 6 melts of about 100 atoms (starting temperature 2700 to 3000 K) at 74 to 81 K/ps, with its pressure corrected to DFT's, to 45% of their starting temperature, and then to 300 K in a few ps. VASP, in r²SCAN at one k-point, without spin, then relaxed each glass's atoms and volume at 0 K. So fast a quench leaves more disorder than a real glass has, and the composition may really crystallise or unmix.", "cell": "Number 5 of 6. One cell's values scatter about the glass's.", "atoms_in_the_cell": {"B": 30, "Ti": 70}, "structure": {"method": "A learned potential's quench, relaxed in r²SCAN by VASP.", "cubic_cell_side_angstrom": 11.09, "positions_angstrom": {"B": [[10.93, 4.94, 7.75], [9.24, 4.98, 4.86], [0.14, 8.71, 3.26], [8.35, 10.75, 9.9], [5.54, 3.37, 4.92], [1.21, 9.14, 4.66], [7.77, 0.08, 2.51], [3.91, 6.19, 7.22], [10.55, 1.73, 2.19], [5.07, 6.77, 6.14], [2.78, 4.35, 1.61], [7.0, 3.45, 0.61], [4.89, 10.6, 0.64], [1.06, 4.61, 1.26], [7.81, 0.32, 8.39], [8.9, 7.51, 0.72], [2.44, 1.25, 4.06], [8.46, 2.89, 10.95], [4.3, 7.39, 10.27], [8.4, 4.91, 3.3], [0.58, 0.34, 8.4], [3.02, 8.48, 10.7], [3.18, 10.11, 0.2], [5.97, 2.37, 6.26], [5.78, 10.05, 5.29], [10.02, 6.79, 10.65], [5.94, 8.07, 10.32], [8.85, 8.07, 7.74], [0.61, 7.51, 10.53], [0.67, 7.44, 4.24]], "Ti": [[5.68, 10.06, 2.82], [2.58, 7.38, 5.65], [9.42, 0.96, 3.99], [8.37, 2.61, 2.22], [0.58, 5.29, 9.98], [8.73, 5.09, 0.87], [7.89, 0.0, 6.16], [1.49, 9.6, 9.53], [1.78, 5.41, 3.34], [3.92, 2.93, 3.24], [2.23, 4.67, 7.41], [6.01, 6.0, 0.28], [7.8, 2.4, 7.55], [2.78, 0.55, 8.03], [10.8, 7.26, 8.29], [0.8, 2.63, 8.35], [6.91, 5.92, 4.83], [4.59, 8.39, 1.17], [8.09, 6.94, 9.61], [5.89, 4.59, 7.01], [0.53, 0.64, 6.07], [4.71, 3.59, 0.6], [3.78, 2.13, 5.86], [4.04, 5.1, 9.51], [5.01, 8.03, 4.32], [10.15, 3.27, 6.31], [9.92, 9.13, 10.5], [7.76, 9.35, 4.11], [2.49, 8.25, 2.98], [9.78, 10.15, 7.92], [2.49, 7.23, 8.78], [11.07, 6.8, 1.59], [1.59, 2.42, 2.12], [1.33, 9.42, 7.01], [8.72, 5.76, 6.93], [9.32, 4.31, 9.18], [4.39, 2.78, 8.38], [0.73, 10.98, 3.3], [10.64, 3.06, 0.37], [1.48, 3.11, 5.04], [6.26, 1.17, 4.26], [10.51, 3.88, 3.29], [6.04, 1.3, 1.52], [3.27, 0.15, 2.18], [4.54, 9.73, 9.56], [7.03, 8.22, 6.33], [6.7, 4.19, 9.6], [0.21, 5.75, 5.66], [9.49, 6.91, 3.79], [7.19, 7.19, 2.34], [10.16, 8.73, 5.59], [9.67, 1.45, 9.32], [3.88, 1.18, 10.61], [7.85, 3.25, 4.96], [9.24, 0.53, 0.75], [4.3, 8.92, 7.0], [1.22, 9.24, 1.03], [2.15, 3.31, 10.66], [6.32, 4.12, 2.77], [5.54, 0.38, 7.38], [7.1, 9.35, 8.71], [3.93, 4.97, 5.15], [2.52, 6.41, 0.58], [7.17, 9.55, 0.46], [1.0, 0.7, 10.9], [4.38, 5.89, 2.5], [9.38, 9.33, 2.17], [5.62, 6.95, 8.43], [3.26, 10.33, 4.95], [6.87, 1.35, 10.16]]}}, "density": {"method": "The volume that VASP's r²SCAN gave after the learned potential's quench.", "known_error": "Against 31 measured amorphous metals it was 3% high on average, and its root-mean-square error in a change was 9%.", "g_per_cm3": 4.47}, "resistivity": {"method": "Calculated by the Kubo–Greenwood formula, in r²SCAN without spin, by our plane-wave PAW DFT code, at 500 eV on a shifted 3×3×3 mesh. The formula's delta function is broadened to a half-width of 0.1 eV at 1/e of its height. The conductivity is averaged over the axes. The structure is VASP's relaxed one, with no thermal motion, so the temperature enters only by the Fermi function. Spin–orbit coupling, localisation beyond the cell, and a real sample's impurities, voids and surfaces are left out.", "known_error": "It narrowly missed our bar on 93 measured amorphous metals with under 40% of Mn, Fe and Co. It was about 10% low on average, and the root-mean-square error of the logarithm was 26% (32% among films), against 53% for one constant. By a split made afterwards, the 71 that are based on transition metals give 21% against 28%, with 83% of clearly different pairs in the right order, where our bar is 85%. All ten that measure over 300 µΩ cm came out at 0.4 to 0.7 of that. Only one of the 93 held nitrogen, and none was a boride or phosphide of an early transition metal.", "cautions": ["Some of these results are doubtful; see the notes after them."], "at_300_k_microohm_cm": 205.0, "at_other_broadenings_microohm_cm": {"0.05 eV": 208.0, "0.2 eV": 198.0, "0.4 eV": 190.0}, "notes_on_the_results": {"cautions": ["In this cell, the program found no broadening at which the conductivity is level at 300 K.", "The ten checked alloys that were calculated at over 200 µΩ cm came out at 0.5 to 1.4 of their measured values, and mostly too low."]}}, "density_of_states": {"method": "Our sums over the same levels, in r²SCAN without spin, by our plane-wave PAW DFT code, each broadened by exp(−x²/s²) with s = 0.15 eV, and counting both spins.", "known_error": "It wasn't checked against measurements. A measured Sommerfeld coefficient is larger than the bare one, by the electrons' coupling to vibrations and spins.", "at_the_fermi_level_per_ev_and_atom": 0.84}, "run_times": ["r²SCAN ground state and Kubo–Greenwood sums in our DFT code (100 atoms): 168 s on 16 vCPUs (AMD EPYC)."]}